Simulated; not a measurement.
{"formula": "RbNiRhCl6", "space_group": "P312", "property": "orbital make-up of the electronic states", "method": {"name": "r²SCAN+U+rVV10 (U = 2.4 eV on Ni), with Löwdin's projections of the states", "program": "our DFT code", "known_error": "In our tests on eleven compounds of Cr to Ni, VASP's U, which acts on other orbitals than our DFT code's, gave the d states 1 to 9 points more of the valence edge, in one made the lowest empty state another band's, and moved the d states' centre up by up to 0.4 eV and the anion's p down by up to 0.6 in the five where those were compared, while another choice of orbitals often changes a share by 10 to 60% of itself."}, "notes": ["Our DFT code projects the states on free atoms' orbitals, made orthogonal by Löwdin's method, and our own script averages over energy, so counts and shares are approximate.", "A shell's centre is the mean energy of the middle 80% of its filled states, over all its element's atoms, and its marks are the means around their 10% and 90% points. Its count includes its share of the bonds, so a formally empty shell has one too.", "Energies are from the valence-band top, and states are counted down to −12 eV, or −17 for Rb 4p and Cl 3p. A shell may have gaps between its marks, so its centre is a mean and needn't be a level. Weight in a distant band can pull a mark far out, and the centre too.", "The U lowers the filled states of the shell that it acts on and raises the empty ones, so these figures depend on its size.", "The shares of the highest filled and the lowest empty state are means over any states that are degenerate with them. Those within 0.3 eV can differ, since a flatter band nearby can outweigh that state.", "The rest of the states lies in shells that aren't named, such as most elements' outer s, or in no orbital, as between the atoms. Most metals' empty p shells aren't projected on, so their neighbours' counts and shares take in part of that weight.", "These states are calculated without spin–orbit coupling, which would split Rb 4p.", "The remaining notes are on the crystal's structure and ground state.", "In our tests on five chlorides and bromides, the gap in r²SCAN with a U was up to 1.5 eV too narrow.", "r²SCAN+U+rVV10 can choose the wrong magnetic order, or give one to a crystal that really has none."], "caution": "The crystal's structure or ground state is in some doubt; see the notes after the results.", "structure": {"cell": {"a": 6.118, "c": 7.387}, "sites": [["Rb", "1a", 0, 0, 0], ["Ni", "1d", "1/3", "2/3", 0.5], ["Rh", "1f", "2/3", "1/3", 0.5], ["Cl", "6l", 0.3639, 0.0073, 0.3192]], "relaxed_in": "r²SCAN+U+rVV10 (U = 2.4 eV on Ni)", "starting_structure": "a calculated one from the Alexandria database"}, "values": {"filled_shells": {"Rb 4p": {"electrons_per_atom": 6.0, "centre_eV": -9.56, "lower_mark_eV": -9.6, "upper_mark_eV": -9.5}, "Ni 3d": {"electrons_per_atom": 8.3, "centre_eV": -3.47, "lower_mark_eV": -5.5, "upper_mark_eV": -1.7}, "Rh 4d": {"electrons_per_atom": 7.6, "centre_eV": -1.98, "lower_mark_eV": -4.6, "upper_mark_eV": -0.1}, "Cl 3p": {"electrons_per_atom": 5.5, "centre_eV": -2.63, "lower_mark_eV": -4.7, "upper_mark_eV": -0.8}}, "shares_within_0.3_eV_of_the_valence_band_top_percent": {"Rh 4d": 56, "Cl 3p": 42, "Ni 3d": 1, "the rest": 1}, "shares_within_0.3_eV_of_the_conduction_band_bottom_percent": {"Rh 4d": 51, "Cl 3p": 42, "Ni 3d": 1, "the rest": 6}, "shares_of_the_highest_filled_state_percent": {"Rh 4d": 54, "Cl 3p": 43, "Ni 3d": 1, "the rest": 1}, "shares_of_the_lowest_empty_state_percent": {"Rh 4d": 52, "Cl 3p": 40, "the rest": 8}, "other_spins_edge_below_the_valence_band_top_eV": 0.0, "other_spins_edge_above_the_conduction_band_bottom_eV": 0.02, "top_and_bottom_have_opposite_spins": false}, "ground_state": {"method": "r²SCAN+U+rVV10", "program": "our DFT code", "energy_above_hull_meV_per_atom": 37, "magnetic_order": "ferromagnetic", "kind_of_order_is_decided_in_this_method": false}, "notes_on_the_results": {"notes": ["The highest energy at which Rb 4p holds most of the states is −9.45 eV, and the next band begins 3.90 eV above that.", "The remaining notes are on the crystal's structure and ground state.", "The magnetic order is undecided, since the lowest states are too close to rank with confidence."]}, "run_times": {"this_property": ["Our DFT code, r²SCAN+U+rVV10 single point with density of states (9 atoms, 100 k-points, 968-point k-mesh for the density of states, spin-polarised): 39 s on 16 vCPUs (Intel Xeon)."]}}